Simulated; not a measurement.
{"step": "CH2NH* → CHNH* + H*", "face": "NiAl(110)", "about": "Part of a network of reactions for the thermal atomic layer deposition of NiAl on itself. The slab was cut from the crystal at rev-vdW-DF2's lattice (a = 2.881 Å), and is 6.2 Å thick, with its lowest 50% of atoms held and Al and Ni outermost. In rev-vdW-DF2 it had the lowest surface energy of 8 endings of 5 low-index faces that aren't polar, each in its smallest cell, at chemical potentials midway between those of the film's equilibria with its two neighbouring solids. In rev-vdW-DF2's tests of this slab with Cl, CO and an adatom, a finer k-mesh than the energies' moved an energy of adsorption by up to 0.02 eV (1.2%), a wider cell (where the site was the same) by 0.01 eV (1.1%), and more held layers by 0.04 eV (2.9%), where the percentages are of those energies' mean size.", "method": "Plane-wave PAW DFT in our DFT code. rev-vdW-DF2 made the structures and vibrations, from starts that learned potentials proposed, and r²SCAN+rVV10, optB88-vdW and RPBE are single points on those structures. optB88-vdW is close kin to rev-vdW-DF2, so their agreement shows little, and RPBE has no dispersion, so it binds large fragments too weakly. A star marks what is adsorbed. Each fragment is alone in its cell on a clean face, where a film that grows is crowded and rough. Energies are electronic, with no zero-point energy unless they say so. The slab is Al32Ni32, with its lowest 32 atoms held, in a cell of 0.94 nm² by 22.5 Å, with a dipole correction. Its k-mesh is 2×2 shifted for structures and 3×3 for energies, which are extrapolated from a Gaussian smearing of 0.2 eV. Each energy had a search for lower electronic states. rev-vdW-DF2's also tested for a magnet, and the other methods have spin only where it found one. Wavenumbers are with the slab held still, so by the reduced mass the stretch of a bond to one of its atoms is too low, by up to about half where that atom is much the lighter. Reactants and products are each at their lowest found, and apart, from runs that aren't among those timed here. Free molecules and solids were relaxed in rev-vdW-DF2 too, in cells and meshes of their own, and each method has one cutoff for them and the slab. Atoms count as bonded within 1.22 times the sum of their covalent radii plus 0.1 Å, and hollows of different stacking aren't told apart.", "search": "The learned potential PET-MAD began 18 scans and 40 guesses with the bonds half made, and refined the lowest, which it also tried at 24 other places. Another learned potential climbed from 32 copies of the lowest tops. DFT tried 1 of the lowest paths, and a lower one may exist. Moves between sites and conformers are taken to be faster than the step. One calculator jumped between all these structures, which is the likely cause of any warning on its trajectory's energy.", "known_errors": ["Against 15 barriers of small molecules on Ru, Rh, Ir and NiAl, derived from measurements (three are those of functionals that match molecular beams, one of them RPBE), the mean absolute error was 0.41 eV (46% of the mean size) in rev-vdW-DF2, 0.50 (55%) in r²SCAN+rVV10, 0.35 (39%) in optB88-vdW and 0.16 (18%) in RPBE. On average rev-vdW-DF2 put the 7 from the gas 0.56 eV (77%) too low, the 5 splittings on the surface 0.29 eV (31%) too low and the 3 recombinations 0.28 eV (22%) too high. In rev-vdW-DF2, 29 differences between them of over 0.2 eV (0.87 on average) were 58% off, and 86% had the right sign. So rev-vdW-DF2 missed our pass mark (0.2 eV and 25%, with differences under 50% off and 85% right in sign). RPBE met it. Trends between faces are barely tested. No measured case had a halogen, a precursor or a large ligand, or was on Mo or a silicide.", "A random 162 steps were searched again on PET-MAD alone, about three times as hard and from another seed. In rev-vdW-DF2 its top was over 0.1 eV lower (about 14% of a typical barrier) in 24, and that much higher in 11. Only 10 of the lower ones were converged saddles that lead to the products, and those were at most 0.5 eV lower.", "As a test of the program alone, VASP made r²SCAN+rVV10 single points on the same structures for 1099 steps of smaller fragments without spin. Its barriers differed from our DFT code's by a mean 0.004 eV (0.6% of their mean size), and by at most 0.03."], "outcome": "The top is a saddle that was converged on DFT's forces, with a negative curvature along its mode. DFT relaxations from its two sides gave the structures before and after it. Those could stop at 0.05 eV/Å, so either may be a shelf and no true minimum.", "top_above_the_reactants_eV": {"rev-vdW-DF2": 0.46, "r²SCAN+rVV10": 0.33, "optB88-vdW": 0.6, "RPBE": 0.58, "range": "0.27 eV, 55% of their mean size (0.27 eV without RPBE)"}, "top_above_the_free_molecule_eV": {"rev-vdW-DF2": -0.72, "r²SCAN+rVV10": -1.05, "optB88-vdW": -0.62, "RPBE": 0.21, "range": "1.26 eV, 194% of their mean size (0.43 eV without RPBE)", "signs": "differ, but only by RPBE's"}, "reaction_energy_eV": {"rev-vdW-DF2": -0.06, "r²SCAN+rVV10": -0.24, "optB88-vdW": 0.09, "RPBE": 0.05, "range": "0.33 eV, 300% of their mean size (0.33 eV without RPBE)", "signs": "differ"}, "rates": {"about": "By transition-state theory, at kT/h over the highest in free energy of the top and the two sides, with no tunnelling, diffusion or count of equivalent paths. Where two fragments meet, a constant is per site, and is to be multiplied by both coverages. The adsorbate's atoms vibrate harmonically on a rigid slab, with imaginary modes and those under 50 cm⁻¹ raised to that, which understates the entropy of what is loosely bound.", "°C": [200, 300, 400], "forward": {"rev-vdW-DF2_zero_point_change_to_the_top_eV": -0.15, "rev-vdW-DF2_prefactor_over_the_top_at_300_°C_per_s": "8.7e+12", "log10_rate_constant_per_s": {"rev-vdW-DF2": [9.6, 10.2, 10.7], "r²SCAN+rVV10": [10.9, 11.3, 11.6], "optB88-vdW": [8.0, 9.0, 9.6], "RPBE": [8.3, 9.2, 9.8], "range": [2.9, 2.3, 2.0], "range_without_RPBE": [2.9, 2.3, 2.0]}}, "backward": {"rev-vdW-DF2_zero_point_change_to_the_top_eV": 0.0, "rev-vdW-DF2_prefactor_over_the_top_at_300_°C_per_s": "7.4e+12", "log10_rate_constant_per_s": {"rev-vdW-DF2": [7.3, 8.3, 9.0], "r²SCAN+rVV10": [6.6, 7.8, 8.6], "optB88-vdW": [7.3, 8.3, 9.0], "RPBE": [7.1, 8.2, 8.9], "range": [0.7, 0.5, 0.4], "range_without_RPBE": [0.7, 0.5, 0.4]}}, "from_the_gas": {"about": "Of an ideal gas that is trapped at every collision, and then either leaves or takes this step, on 15 sites a nm².", "collisions_per_site_and_s_at_10_Pa": [15000.0, 14000.0, 13000.0], "log10_chance_per_collision": {"rev-vdW-DF2": [0.0, 0.0, 0.0], "r²SCAN+rVV10": [0.0, 0.0, 0.0], "optB88-vdW": [0.0, 0.0, -0.1], "RPBE": [-6.4, -6.1, -5.8], "range": [6.4, 6.1, 5.8], "range_without_RPBE": [0.0, 0.0, 0.1]}}}, "in_rev-vdW-DF2": {"apart": {"CH2NH*": "C to 1 Al; N to 1 Al and 1 Ni", "CHNH*": "C to 1 Al and 2 Ni; N to 1 Al and 1 Ni", "H*": "H to 1 Al and 2 Ni"}, "along_the_path": {"before": {"eV_against_the_top_on_the_structures_mesh": -0.45, "parting_C1–H3_Å": 1.11, "bonded": "C to 1 Al and 1 Ni; N to 1 Al and 1 Ni"}, "top": {"eV_against_the_top_on_the_structures_mesh": 0.0, "parting_C1–H3_Å": 1.64, "bonded": "C to 1 Al and 2 Ni; H to 1 Ni; N to 1 Al and 1 Ni"}, "after": {"eV_against_the_top_on_the_structures_mesh": -0.53, "parting_C1–H3_Å": 2.95, "bonded": "C to 1 Al and 2 Ni; H to 1 Al and 2 Ni; N to 1 Al and 1 Ni"}}, "at_the_top": {"bonds_to_the_slab_Å": {"C1–Ni(s)": [1.98, 2.27], "C1–Al(s)": [2.23], "H3–Ni(s)": [1.5], "N4–Al(s)": [1.92], "N4–Ni(s)": [2.0]}, "own_bonds_Å": {"C1–H2": 1.1, "C1–N4": 1.41, "N4–H5": 1.02}, "bader_charge_e": -1.2, "bader_charges_e": {"C1": -0.2, "H2": 0.04, "H3": -0.07, "N4": -1.34, "H5": 0.38}, "work_function_eV": {"clean": 4.89, "with_it": 4.24}, "d_band_centre_of_the_bonded_atoms_when_clean_eV": -1.53, "largest_move_of_a_slab_atom_Å": 0.31, "wavenumbers_cm-1": "759i 247 276 354 430 498 563 719 871 1084 1149 1303 1855 2934 3358", "structure_Å": "C1 0.00 0.00 1.30; H2 0.50 -0.30 2.23; H3 -1.25 -1.05 1.45; N4 -0.56 1.29 1.35; H5 -0.45 1.79 2.24; Al(s) 1.57 -0.84 -0.04; Ni(s) 0.86 1.63 -0.03; Ni(s) -1.00 -1.10 -0.03; Al(s) -1.89 1.61 0.01"}}, "notes": ["No barrier was sought between the gas and its adsorbed state."], "run_times": ["a search for a fragment's poses with the learned potential PET-MAD (69 atoms): 107 s on 16 vCPUs (AMD EPYC).", "a search for a step's saddles with the learned potential PET-MAD (69 atoms): 374 s on 16 vCPUs (AMD EPYC).", "rev-vdW-DF2 search for a saddle and its ends in our DFT code, with the learned potential PET-MAD choosing the steps (69 atoms): 240 s on 16 vCPUs (AMD EPYC).", "rev-vdW-DF2 relaxation of a slab in our DFT code (64 atoms): 23 s on 16 vCPUs (AMD EPYC).", "rev-vdW-DF2 single point on a slab in our DFT code, with a search for lower electronic states, 3 runs (64 to 69 atoms): 11 to 176 s each on 16 vCPUs (AMD EPYC).", "r²SCAN+rVV10 single point on a slab in our DFT code, with a search for lower electronic states, 2 runs (64 to 69 atoms): 70 to 71 s each on 16 vCPUs (AMD EPYC).", "optB88-vdW single point on a slab in our DFT code, with a search for lower electronic states, 2 runs (64 to 69 atoms): 18 to 36 s each on 16 vCPUs (AMD EPYC).", "RPBE single point on a slab in our DFT code, with a search for lower electronic states, 2 runs (64 to 69 atoms): 17 to 30 s each on 16 vCPUs (AMD EPYC).", "searches for saddles and their ends with a learned potential, and not DFT (69 atoms): 22 s on one shared H100.", "rev-vdW-DF2 force constants of an adsorbate by finite differences in our DFT code (69 atoms): 232 s on 16 vCPUs (AMD EPYC)."]}